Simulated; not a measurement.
{"formula": "CsCoO2", "space_group": "Cmce", "property": "magnetic ground state among collinear orders", "method": {"name": "r²SCAN+U (U = 2.3 eV on Co)", "program": "dft", "known_error": "On oxides and halides with a U in our tests, it told rightly whether a magnet has a net moment or is an antiferromagnet in 158 of 184, missed measured ordered moments by 0.3 μB on average, and gave an order to 10 of 11 that really have none. Its competing phases and elements may have used one too. Put on one zero, their energies agreed within 0.13 meV per atom in nine of ten, but about one magnetic run in fifty ended in another state."}, "notes": ["The moments are spins alone, and a site's is that within a sphere whose radius is about 0.4 of its atom's shortest bond.", "A label such as O2 counts that element's sites, in the structure's order.", "In our tests on oxides, the gap in r²SCAN with a U missed measured ones by 0.5 eV on average, and was about as often too wide as too narrow."], "caution": "Some of these results are doubtful; see the notes after them.", "values": {"magnetic_order": "antiferromagnetic", "kind_of_order_is_decided_in_this_method": true, "net_moment_μB_per_formula_unit": 0.0, "site_moments_μB": {"Co": [2.7, -2.7], "O2": [0.36, -0.36]}, "list_of_orders": [{"order": "the ground state's order (spins opposed in none of the Co–Co pairs at 2.72 Å, all at 3.50 Å, none at 6.29 Å and all at 6.32 Å)", "energy_meV_per_magnetic_atom": -249}, {"order": "spins opposed in none of the Co–Co pairs at 2.72 Å, all at 3.50 Å, all at 6.29 Å and none at 6.32 Å", "energy_meV_per_magnetic_atom": -248}, {"order": "spins opposed in all of the Co–Co pairs at 2.72 Å, all at 3.50 Å, none at 6.29 Å and none at 6.32 Å", "energy_meV_per_magnetic_atom": -215}, {"order": "spins opposed in all of the Co–Co pairs at 2.72 Å, all at 3.50 Å, all at 6.29 Å and all at 6.32 Å", "energy_meV_per_magnetic_atom": -215}, {"order": "parallel spins", "energy_meV_per_magnetic_atom": 0}]}, "structure": {"cell": {"a": 6.128, "b": 12.189, "c": 8.286}, "sites": [["Cs", "8f", 0, 0.1635, 0.073], ["Co", "8f", 0, 0.0485, 0.6481], ["O", "8e", 0.25, 0.4156, 0.25], ["O", "8f", 0, 0.099, 0.4306]], "relaxed_in": "r²SCAN+U (U = 2.3 eV on Co)", "starting_structure": "a calculated one from the Materials Project"}, "measured": ["The measured magnetic order is antiferromagnetic, with ferromagnetic Co–Co dimers antiparallel to their neighbours, at 300 K, by neutron powder diffraction (Ali et al., arXiv:1410.3686, 2014).", "A real order can be non-collinear, or repeat over a longer distance than any of the few arrangements that are calculated."], "ground_state": {"method": "r²SCAN+U", "program": "dft", "energy_above_hull_meV_per_atom": 0}, "notes_on_the_results": {"notes": ["By their coarse meshes of k-points, the list's energies can be several meV off.", "In a separate calculation of its elastic constants at 0 K, a strain lowered the structure's energy, so it came out mechanically unstable. These values are for it undistorted.", "Spins are parallel out to 2.72 Å, and opposed in all of the Co–Co pairs at 3.50 Å. The spins form alternating (110) layers, 2.7 Å apart. The pairs that O bridges at over 140° are Co–O–Co at 3.50 Å (152°), all opposed.", "This is the lowest state found from 23 collinear starts. The list's distances and energies, per Co, are from rougher runs with fewer k-points, on one structure close to the final one. With the two compared states relaxed and with the full k-points, this state lies 208 meV per Co below parallel spins. The list leaves out further states, from 0.0 up.", "The electrons with a U may settle in several states, and this is the lowest that a search found in this cell. A run that starts from free atoms' orbitals, with high parallel spins, ends instead in another insulating state. That lies 4 meV per atom above the lowest state that a search of the orbitals finds, with both on a starting guess that a learned potential had relaxed and DFT hadn't."]}}